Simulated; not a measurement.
{"formula": "Ra2AlAmO5", "space_group": "P2_1", "property": "refractive index and optical absorption", "method": {"name": "r²SCAN by independent particles, moved to HSE06's gap, without excitons, local fields, phonons or spin–orbit coupling", "program": "dft", "known_error": "In our test on PbTe, whose gap spin–orbit coupling nearly closes, this method falsely made it a solar cell of 28% efficiency."}, "notes": ["Spin–orbit coupling, which is left out, splits a partly filled f shell, and may change the gap and this spectrum markedly.", "The onsets share the error of HSE06's gap. We have no test on such magnets, and in our tests on four magnetic dioxides of actinides HSE06 missed the measured gap by 0.3 eV on average.", "Coordinates of k are in the reciprocal axes of the conventional cell.", "The remaining notes are on the crystal's structure and ground state.", "Nearly all the compounds of Am and Ra from which the hull is built are copies of like elements' compounds, so a missing competing phase is likelier than usual.", "A partly filled 5f shell has several states in r²SCAN, and a calculation can end in one that is up to 0.1 eV per atom above the lowest, with another gap and another ranking of the magnetic orders. In our tests against measurement, r²SCAN bound trivalent americium too weakly, by about 0.8 eV for each Am atom, and tetravalent by 0.4. So it can make americium divalent where it really isn't.", "The ground state's moments on americium are the spins alone, without the orbital moments that spin–orbit coupling brings. In trivalent americium, the usual kind, the orbital moment cancels the spin, so americium may really have no moment.", "r²SCAN puts the filled 5f levels of americium too high and the empty ones too low, so the real gap may be much wider than r²SCAN's, as it was by 1.5 to 2 eV in our tests of three dioxides.", "The ground state's two gaps alone don't show whether spin–orbit coupling has inverted the bands.", "With spin–orbit coupling a gap in r²SCAN is usually too narrow, unless the bands are inverted, so it needn't be nearer the real one than the gap without.", "r²SCAN can choose the wrong magnetic order, or give one to a crystal that really has none."], "caution": "Some of these results are doubtful; see the notes after them.", "structure": {"cell": {"a": 7.433, "b": 6.173, "c": 7.628, "beta": 116.93}, "sites": [["Ra", "2a", 0.1236, -0.0008, 0.3844], ["Ra", "2a", 0.3313, 0.5, 0.1318], ["Al", "2a", 0.1661, 0.9973, 0.8389], ["Am", "2a", 0.3937, 0.4999, 0.6478], ["O", "2a", 0.0952, 0.4973, 0.327], ["O", "2a", 0.2367, -0.0045, 0.0928], ["O", "2a", 0.2664, 0.763, 0.7762], ["O", "2a", 0.2672, 0.2296, 0.7783], ["O", "2a", 0.5005, 0.7559, 0.4957]], "relaxed_in": "r²SCAN", "starting_structure": "a guess, made by putting other elements into another crystal's structure, with its cell estimated from like compounds, by learned potentials and a fit to DFT's volumes"}, "values": {"refractive_index_at_long_wavelengths": 2.03, "electronic_permittivity": 4.14, "refractive_index_at_589_nm": 2.26, "refractive_index_at_589_nm_by_polarisation": {"at 54° from a": 1.93, "along b": 2.4, "at 27° from c": 2.42}, "birefringence_at_long_wavelengths": 0.232, "birefringence_at_589_nm": 0.492, "abbe_number": null, "onset_of_direct_absorption_at_1_per_μm_eV": 2.6, "onset_above_band_gap_eV": 0.0, "onset_of_direct_absorption_at_10_per_μm_eV": 2.6, "direct_absorption_at_589_nm_per_μm": 0, "efficiency_of_an_ideal_solar_cell_0.5_μm_thick_by_direct_absorption_percent": 8.1}, "ground_state": {"method": "r²SCAN", "program": "dft", "energy_above_hull_meV_per_atom": 0, "magnetic_order": "ferromagnetic", "kind_of_order_is_decided_in_this_method": false}, "notes_on_the_results": {"notes": ["Spin–orbit coupling takes much of r²SCAN's gap, so this spectrum, which lacks it, may be far from the real one.", "Every transition is moved up by 1.91 eV, which makes the least direct gap 2.60 eV, as in HSE06. That is also its band gap.", "The transition across r²SCAN's least direct gap, at the zone-boundary point k = (0, 0.5, 0), is weak: its Kane energy 2|p|²/m is 0.10 eV, as a mean over polarisations. Several states lie at each end, and the Kane energy is summed over those at one end. No transition at that point up to 3.0 eV higher has a mean Kane energy of 1 eV. But absorption is strong just above that gap, so the transition across the least direct gap doesn't describe the edge.", "Up to 10 eV, the mean ε₂, smoothed by 0.1 eV, has peaks of 7.3 at 2.7 eV, 0.71 at 3.7 eV and 1.3 at 6.1 eV.", "The mean index rises by 1.1048 from 656 to 486 nm, for an Abbe number of 1.1, which doesn't count, since the crystal absorbs at or near those wavelengths.", "Sunlight (AM1.5G) offers 5.0 mA/cm² above the band gap of 2.60 eV, of which a film 500 nm thick on a mirror, with no reflection at its front, absorbs 3.8. With only the radiative loss of a perfect absorber with that gap, a film's efficiency would be 8.1%. That is as uncertain as the absorption near the edge.", "The shift exceeds the gap that it corrects, so the strength of the absorption near the edge is uncertain. Where that absorption is strong, the index is uncertain too, even at long wavelengths. In a magnet one shift for all transitions is crude, and those within an ion's own shell, which colour many such crystals, are missing. With Am, spin–orbit coupling could lower the edge by anything from almost nothing to about 1.2 eV, and no value from this spectrum is corrected for that. If p, d or f levels of Am form a band edge, spin–orbit coupling mixes them, which can brighten a weak or forbidden transition, though not one that parity forbids. r²SCAN misplaces the f levels of Am, so the transitions from or to them are unreliable.", "The remaining notes are on the crystal's structure and ground state.", "The crystal's relaxation moved far from the starting structure.", "The magnetic order is undecided, since the lowest states are too close to rank with confidence."]}, "run_times": {"this_property": ["HSE06 single point with band energies, 2 runs (18 atoms, 24 k-points, bands at 6 k-points, spin-polarised): 17 to 23 min each on 32 vCPUs (Intel Xeon).", "PBEsol+U single point, 3 runs (18 atoms, 8 k-points, spin-polarised): 29 s to 2.7 min each on 4 vCPUs (Intel Xeon), summing to 4.7 min.", "PBEsol+U search for the lowest filling of the orbitals (18 atoms, 8 k-points, spin-polarised, light settings): 6.8 min on 4 vCPUs (Intel Xeon).", "r²SCAN single point with independent-particle optics, 2 runs (18 atoms, 120 k-points, spin-polarised): 3.6 min (1 k-point for the optics, 69 empty bands) and 26 min (107 empty bands, k·p interpolation between the k-points) on 16 vCPUs (Intel Xeon).", "Together these used 30 vCPU-hours."]}}